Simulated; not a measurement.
{"formula": "PbCd2MnCl8", "space_group": "P2/m", "property": "effective masses", "method": {"name": "r²SCAN+U+rVV10 without spin–orbit coupling or phonons, as the bare bands' conductivity masses, averaged over each edge's carriers at 300 K", "program": "The DFT code and BoltzTraP2 26.3.1", "known_error": "We have no test on magnets, whose masses depend strongly on the functional and the U."}, "notes": ["A carrier's mass is the harmonic mean over directions.", "The distance to the next band is the least at one k-point, among the states within 0.1 eV of the edge.", "The moments are held in their order, which a real crystal may have lost at 300 K. Another order, even of nearly the same energy, can halve or double a heavy mass.", "These masses can depend strongly on the U, and with the same U two codes differed by a quarter in one of our tests. Real carriers in such a crystal may hop as small polarons, which are left out.", "The remaining notes are on the crystal's structure and ground state.", "In our tests on five chlorides and bromides, the gap in r²SCAN with a U was up to 1.5 eV too narrow.", "r²SCAN+U+rVV10 can choose the wrong magnetic order, or give one to a crystal that really has none."], "structure": {"cell": {"a": 6.02, "b": 7.99, "c": 6.346, "beta": 90.67}, "sites": [["Pb", "1a", 0, 0, 0], ["Cd", "2l", 0.5, 0.2611, 0.5], ["Mn", "1b", 0, 0.5, 0], ["Cl", "2m", 0.2703, 0, 0.6345], ["Cl", "2n", 0.2535, 0.5, 0.6646], ["Cl", "4o", 0.2465, 0.2778, 0.1591]], "relaxed_in": "r²SCAN+U+rVV10 (U = 1.7 eV on Mn)", "starting_structure": "a calculated one from the Alexandria database"}, "values": {"electron_mass_mₑ": 0.73, "electron_masses_by_direction_mₑ": {"at 15° from [10−1]": 1.9, "across that direction": 0.56}, "electron_density_of_states_mass_mₑ": 0.78, "effective_density_of_conduction_states_at_300_K_per_cm3": 1.7e+19, "distance_to_the_next_conduction_band_of_its_spin_eV": 0.52, "hole_mass_mₑ": 1.3, "hole_masses_by_direction_mₑ": {"along [10−1]": 0.77, "along b": 1.1, "at 3° from [101]": 8.3}, "hole_density_of_states_mass_mₑ": 2.3, "effective_density_of_valence_states_at_300_K_per_cm3": 8.9e+19, "distance_to_the_next_valence_band_of_its_spin_eV": 0.16}, "ground_state": {"method": "r²SCAN+U+rVV10", "program": "dft", "energy_above_hull_meV_per_atom": 44, "magnetic_order": "antiferromagnetic"}, "notes_on_the_results": {"notes": ["The magnetic cell is twice as large as the crystal's primitive cell. That folds the bands, so the next band can be the same one, brought from another wavevector."]}, "run_times": {"this_property": ["r²SCAN+U+rVV10 single point with band energies, 6 runs (24 atoms, 72 k-points, spin-polarised): from 17 s (bands at 1 k-point) to 4.8 min (bands at 320 k-points) on 16 vCPUs, summing to 11 min.", "BoltzTraP2, band interpolation and Boltzmann transport (24 atoms, 12 bands, 482 irreducible k-points): 7 s on 4 vCPUs (AMD EPYC).", "Together these used 3.0 vCPU-hours."]}}